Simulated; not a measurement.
{"property": "capture of carriers at a defect's level", "host": "polar orthorhombic HfO₂", "formula": "HfO2", "space_group": "Pca2_1", "defect": "N on a site of O", "symbol": "N_O", "level": "(+5/+4)", "lies_on": "site 2 of O's 2 kinds (4 Hf at a mean 2.18 Å in the crystal)", "method": "Every value is calculated by DFT, and not measured, in our plane-wave PAW DFT code. Each is under its method's name: the screened hybrid HSE06; DD-r²SCAN, which is r²SCAN with a share of 1/ε∞ = 0.212 of unscreened exact exchange; the middle-range hybrid HISS; or plain r²SCAN, whose gap is too narrow. The cell has 144 sites, on r²SCAN's lattice, with one mean-value k-point and smooth cutoffs centred on 510 eV (HSE06 and HISS) and 540 eV (DD-r²SCAN and r²SCAN). Each charge's start came from a search of many sites, shapes and spins in r²SCAN and HSE06, on an earlier build. HSE06 relaxed those starts. To find two states that a downhill path joins, one charge's structure is then given the other charge and relaxed. Each method relaxed both states at those spins, and followed each along the line through the minima, with closed shells kept unpolarised. Lower electronic states were searched for at both minima's structures, and not at the other points. The points take a looser SCF tolerance than the default, which moved a test's energy by under 0.2 meV. Where the carrier leaves its orbital on the defect, the difference of the two curves is extended as a straight line. Levels have Kumagai and Oba's correction (Phys. Rev. B 89, 195205), and count from that method's own band edges. The ions beyond the cell are added, as a second vibration that a point charge displaces, to the relaxation energies, Huang–Rhys factors, light, barriers and cross-sections. Cross-sections follow Alkauskas, Yan and Van de Walle (Phys. Rev. B 90, 075202), on each method's anharmonic curves. All take HSE06's electron–phonon coupling with the bands within 26 meV of the edge, uncorrected for the cell's charge, and a point charge's Sommerfeld factor at HSE06's harmonic mean mass. That analysis is by our own code. There is no spin–orbit coupling, dispersion term, vibrational entropy or narrowing of the gap by vibrations.", "lab_check": {"result": "This kind missed most of the marks that were set before it was compared with measurements. Only its levels passed. The figures are HSE06's, mostly for Si, Ge and GaN, and no gate oxide or silicon nitride was checked.", "levels": "Passed in HSE06 and DD-r²SCAN, and missed in the other two. 55 of 57 were found, and missed by 0.13 eV on average (10% of the gap), and by up to 0.67. DD-r²SCAN's missed by 0.13, HISS's by 0.18 and r²SCAN's by 0.28. Differences within a host missed by 0.14 eV, which is 90% of their mean size, though those over 0.2 eV had the right sign in 93% of pairs. The only three in oxides (Ga₂O₃ and ZnO) were all about 0.4 eV too shallow (34 to 71% of their depth). HSE06's gaps of GaN and AlN are 8% too narrow, and the other hybrids' 5 to 16% too wide. Oxides' gaps may be further off.", "relaxation_energies": "Missed. 20 were too large by 0.17 eV on average (53% of the measured mean), as an offset and not a factor, and the other hybrids' were larger still. In GaN about 0.07 eV of that comes from how the measured ones are defined. Changes within a host were good to 28%, and those over 0.1 eV had the right sign in 96% of pairs. Ten phonon energies were 37% too low, largely as they leave out the ions beyond the cell.", "light": "Missed. All 16 energies were too low, by 0.45 eV on average (17%; DD-r²SCAN's missed by 12% and HISS's by 11%) and by up to 1.3 in ZnO, though changes over 0.2 eV within a host all had the right sign. Ten widths in GaN were within 11% on average, but their order was unreliable.", "cross_sections": "Missed badly. 30 of 44 got a value. The 16 that release under three times their relaxation energy were off by a median factor of 10, and by up to 10⁵. The other 14 were off by a median factor of about 6,000, and by up to 10¹⁰ or more, nearly all too low, as were all 7 at attractive centres.", "barriers": "Missed. The cross-sections' own had a value for only 11, which missed by 0.02 eV on average, or as much as their size. Of the 16 classical barriers on the curves, 8 were under 0.1 eV, and the rest were 0.12 to 2.3 eV. So a high barrier or a small cross-section here doesn't show that the real capture is slow."}, "known_error": "A random sample, of 69 levels of 25 defects, was repeated in HSE06 in a cell about twice as large, at one k-point. In gaps over 2 eV the levels moved by 0.3% of the gap on average, the relaxation energies by 1.5% of their mean and the barriers by 5% of theirs. In narrower gaps those were 1.3%, 7% and 27%, the last mostly in a few cases. Cross-sections typically moved under twofold, but at worst by over 10⁵ (in Ge). By the later, fuller set of those repeats, about one in nine distances between the minima, and one in seven Huang–Rhys factors, moved by 10% or more. Searching 26 crossings in all coordinates changed their barriers by about 20% of their mean, and lowered 5 by over 0.1 eV. In a small cell, VASP's HSE06 repeated 172 sums of the two relaxation energies to 0.3% of their mean in the wider gaps, and to 0.5% in the narrower. In one more it ended in another electronic state, and was 55% higher. A barrier that rests on an extended curve is rough. Searching 61 defects again, with three times the random moves, found a lower state at 7 of their 183 stable charges (4%).", "definitions": "Q is the mass-weighted distance along the straight line from the higher charge's minimum (x = 0) to the lower's (x = 1). A charge's relaxation energy is its energy at the other's structure above its own minimum. Its phonon energy is from the cell's curvature along Q about that minimum, and its Huang–Rhys factor counts the phonons in its relaxation. A barrier on the curves is the least classical energy at which the two states meet, with the carrier at its band's edge. Tunnelling or a crossing off the line can make a real activation energy far lower, and a repulsive centre's field adds to it. Marcus's is (released − λ)²/4λ, for the mean relaxation energy λ, where the two are within twofold. A capture is inverted if it releases more than the final charge's relaxation energy. Light's energies are vertical ones, between the level and that band's edge. They're given where they lie in the gap and both charges keep the carrier on the defect, and don't show that it glows. A width is at half height, for a Gaussian. It takes one vibration along the line for all those in the cell, and so is narrower than they would give wherever soft and stiff ones both take part. A cross-section is for direct capture by many phonons alone, into one final structure, and is the coefficient over √(3kT/m), with the density-of-states mass. It leaves out capture through excited or hydrogen-like states, other vibrations, Auger capture and light, so a real one can be far larger. The carrier is taken to be in its band, though many oxides trap holes by themselves. A host's atom between the sites, with an empty site beside it, has sometimes just swung aside by about 1 Å, with its bonds whole. A small v is a vacancy.", "notes_with_values_in_HSE06_unless_they_name_another_method": ["Some of these results are doubtful; see the notes after them."], "band_gap_eV": {"HSE06": 6.09, "DD-r²SCAN": 6.88, "HISS": 6.97, "r²SCAN": 4.94}, "level_above_valence_band_eV": {"HSE06": 3.84, "DD-r²SCAN": 4.23, "HISS": 4.5, "r²SCAN": 0.05}, "distance_between_the_minima_u½Å": {"HSE06": 6.16, "DD-r²SCAN": 6.06, "HISS": 6.12, "r²SCAN": 9.12}, "longest_move_of_an_atom_Å": {"HSE06": 0.32, "DD-r²SCAN": 0.31, "HISS": 0.31, "r²SCAN": 1.13}, "part_of_each_relaxation_energy_from_ions_beyond_the_cell_eV": 0.29, "states": [{"charge": 5, "net_spin_μB": 0, "structure_in_HSE06": "One O lies between the sites, with 1 N at 1.38 Å, 2 Hf at 2.16 to 2.34 Å and 3 O at 2.21 to 2.65 Å. One N lies between the sites, with 3 O at 1.38 to 1.39 Å and 3 Hf at 2.20 to 2.82 Å. A 4-fold site of O is empty, 1.47 Å from the O and 1.47 Å from the N. A 4-fold site of O is empty, 1.24 Å from the O and 2.56 Å from the N. The two empty sites are 2.54 Å apart. Those two atoms are 1.38 Å apart. Of the host's other atoms, these have drawn together: Hf–O from 3.25 to 2.46 Å and Hf–O from 3.25 to 2.45 Å.", "relaxation_is_a_rough_one_from_an_extended_curve_in": "r²SCAN", "relaxation_energy_eV": {"HSE06": 1.43, "DD-r²SCAN": 1.47, "HISS": 1.56, "r²SCAN": 1.22}, "phonon_energy_meV": {"HSE06": 17, "DD-r²SCAN": 18, "HISS": 18, "r²SCAN": 50}, "Huang_Rhys_factor": {"HSE06": 69.0, "DD-r²SCAN": 70.0, "HISS": 73.0, "r²SCAN": 22.0}}, {"charge": 4, "net_spin_μB": 1, "structure_in_HSE06": "One N lies between the sites, with 3 O at 1.38 to 1.39 Å and 3 Hf at 2.17 to 2.79 Å. A 4-fold site of O is empty, 1.30 Å from the O and 1.53 Å from the N. A 4-fold site of O is empty, 1.44 Å from the O and 2.74 Å from the N. The two empty sites are 2.54 Å apart. Those two atoms are 1.38 Å apart.", "relaxation_energy_eV": {"HSE06": 1.35, "DD-r²SCAN": 1.44, "HISS": 1.52, "r²SCAN": 4.07}, "phonon_energy_meV": {"HSE06": 18, "DD-r²SCAN": 19, "HISS": 19, "r²SCAN": 34}, "Huang_Rhys_factor": {"HSE06": 62.0, "DD-r²SCAN": 65.0, "HISS": 68.0, "r²SCAN": 120.0}}], "electron_capture": {"reaction": "N_O(+5) + e⁻ → N_O(+4)", "centre": "attractive", "energy_released_eV": {"HSE06": 2.25, "DD-r²SCAN": 2.64, "HISS": 2.47, "r²SCAN": 4.89}, "barrier_rests_on_an_extended_curve_in": "HSE06, DD-r²SCAN, HISS and r²SCAN", "barrier_on_the_curves_eV": {"HSE06": "0.1 to 0.3, by where the extension begins", "DD-r²SCAN": "0.2 to 0.5, by where the extension begins", "HISS": "0.2 to 0.3, by where the extension begins", "r²SCAN": 0.01}, "Marcus's_barrier_eV": {"HSE06": 0.13, "DD-r²SCAN": 0.24, "HISS": 0.14}, "emitted_light_eV": {"HSE06": 0.9, "DD-r²SCAN": 1.2, "HISS": 0.95, "r²SCAN": 0.81}, "its_width_at_0_K_eV": {"HISS": 0.43}, "absorbed_light_that_frees_the_carrier_eV": {"HSE06": 3.67, "DD-r²SCAN": 4.11, "HISS": 4.03}, "no_cross_section": "The curves give none."}, "hole_capture": {"reaction": "N_O(+4) + h⁺ → N_O(+5)", "centre": "repulsive", "energy_released_eV": {"HSE06": 3.84, "DD-r²SCAN": 4.23, "HISS": 4.5, "r²SCAN": 0.05}, "Marcus's_barrier_eV": {"HSE06": 1.08, "DD-r²SCAN": 1.33, "HISS": 1.42}, "emitted_light_eV": {"HSE06": 2.41, "DD-r²SCAN": 2.76, "HISS": 2.94}, "its_width_at_0_K_eV": {"HSE06": 0.47, "DD-r²SCAN": 0.48, "HISS": 0.49}, "absorbed_light_that_frees_the_carrier_eV": {"HSE06": 5.19, "DD-r²SCAN": 5.67, "HISS": 6.02, "r²SCAN": 4.12}, "doubts_on_the_cross_section": "A point charge overstates the repulsion of so heavy or weakly screened a carrier.", "direct_multiphonon_cross_section_at_300_K_cm²": {"HSE06": "under 1e-24", "DD-r²SCAN": "under 1e-24", "HISS": "under 1e-24"}, "in_HSE06": {"coupling_eV_per_u½Å": 0.0057, "coupling_taken_at": "N_O(+4)", "Sommerfeld_factor_at_300_K": 2.2e-07}}, "agreement_between_methods": {"the_level_lies": {"in the gap's upper half": "HSE06, DD-r²SCAN and HISS", "in the gap's lower half": "r²SCAN"}, "the_electron's_capture_is": {"inverted": "HSE06, DD-r²SCAN, HISS and r²SCAN"}, "the_hole's_capture_is": {"inverted": "HSE06, DD-r²SCAN and HISS", "not inverted": "r²SCAN"}, "range_of_λ_among_the_hybrids_as_percent_of_its_mean": 10}, "atoms_in_HSE06": {"orbital_that_takes_the_carrier": "By Löwdin's projections at x = 0.5 and one k-point, which can make like atoms differ, it has 38% on Hf6 (mostly d), 17% on Hf1 (mostly d) and 10% on Hf3 (mostly d), and 3% on the half of the atoms that is furthest from the defect.", "bonds_and_near_distances_that_change_most_Å_from_+5_to_+4": ["Hf6–O11 2.458 → 3.077", "Hf1–Hf6 3.75 → 3.39", "Hf3–O10 2.447 → 2.805", "Hf5–O1 2.892 → 3.025", "O4–Hf7 2.474 → 2.357", "O1–Hf3 2.335 → 2.232", "Hf6–O9 1.998 → 2.086"], "columns": "atom | place at x = 0, in Å from the defect's middle | move to x = 1, in Å | moments at x = 0 and 1, in μB | Bader charges likewise", "nearest_atoms": ["O1 | -0.04 -0.03 0.31 | -0.03 0.03 -0.19 | 0.00 0.05 | -0.87 -0.93", "N1 | -0.36 0.89 -0.66 | -0.02 0.09 -0.14 | 0.00 0.04 | 0.37 0.37", "O2 | 0.60 1.89 -0.57 | 0.00 0.05 -0.05 | 0.00 0.00 | -0.87 -0.87", "O3 | -1.57 1.53 -0.44 | -0.02 0.06 -0.08 | 0.00 0.00 | -0.88 -0.88", "Hf1 | 2.04 0.56 0.36 | -0.09 -0.07 0.05 | 0.00 0.18 | 2.72 2.63", "Hf2 | -1.39 0.52 -2.56 | -0.03 0.03 -0.08 | 0.00 0.00 | 2.71 2.71", "O4 | 0.17 -0.50 3.68 | -0.04 0.06 0.14 | 0.00 0.03 | -1.41 -1.43", "O5 | 0.28 -0.46 -3.41 | -0.01 0.01 -0.03 | 0.00 0.00 | -1.40 -1.41", "Hf3 | -1.17 -2.07 0.39 | 0.11 0.08 -0.05 | 0.00 0.10 | 2.77 2.73", "O6 | 0.67 -2.63 -0.54 | 0.06 -0.03 -0.01 | 0.00 0.02 | -1.39 -1.40", "Hf4 | 1.41 -1.94 -2.35 | 0.01 0.01 -0.02 | 0.00 0.00 | 2.77 2.76", "Hf5 | -1.35 0.67 2.80 | 0.00 -0.02 -0.01 | 0.00 0.05 | 2.78 2.76", "O7 | -0.25 -2.72 2.07 | -0.11 -0.06 -0.01 | 0.00 0.03 | -1.38 -1.40", "O8 | -2.39 -0.76 -1.11 | 0.00 0.04 -0.04 | 0.00 0.00 | -1.41 -1.41", "Hf6 | 1.59 -2.06 3.02 | -0.13 0.18 -0.23 | 0.00 0.34 | 2.78 2.44", "O9 | 0.76 -2.83 4.66 | 0.04 0.04 -0.12 | 0.00 0.01 | -1.35 -1.37", "Hf7 | 1.71 0.61 5.26 | -0.01 -0.04 -0.02 | 0.00 0.00 | 2.80 2.80", "O10 | -2.79 -3.30 1.75 | -0.14 -0.11 0.13 | 0.00 0.00 | -1.40 -1.39", "O11 | 3.24 -3.33 4.32 | 0.17 -0.18 0.21 | 0.00 0.00 | -1.40 -1.39"]}, "curves_in_HSE06": {"columns": "x | Q in u½Å | the cell's energy in eV above its own minimum, of N_O(+5) | of N_O(+4). Brackets mark a point that the curve leaves out, as one charge's electrons are changing their state there or before it, and a dash one that wasn't obtained.", "points": ["-1.03 | -6.33 | 2.681 | –", "-0.82 | -5.07 | 1.468 | –", "-0.60 | -3.67 | 0.657 | –", "-0.34 | -2.10 | 0.184 | (1.395)", "0.00 | 0.00 | 0.000 | (1.058)", "0.25 | 1.54 | 0.078 | 0.669", "0.50 | 3.08 | 0.295 | 0.323", "0.75 | 4.62 | 0.644 | 0.087", "1.00 | 6.16 | 1.134 | 0.000", "1.32 | 8.14 | 2.009 | 0.167", "1.60 | 9.88 | 3.032 | 0.621", "1.89 | 11.63 | 4.342 | 1.418", "2.18 | 13.40 | 5.989 | 2.616"]}, "host_crystal": {"primitive_cell_Å": ["0.0000 5.0301 0.0000", "0.0000 0.0000 5.0588", "5.2461 0.0000 0.0000"], "supercell_matrix": [[-2, 1, -1], [1, -2, -1], [-1, -2, 1]], "nearest_image_Å": 12.4, "means_over_directions_in_r²SCAN": {"optical_permittivity": 4.71, "static_permittivity": 21.6, "mean_longitudinal_optical_phonon_meV": 81}, "masses_of_one_band_and_valley_in_HSE06": {"electron": {"density_of_states": 1.9, "harmonic_mean": 1.8}, "hole": {"density_of_states": 3.5, "harmonic_mean": 1.9}}}, "notes_on_the_results": {"notes_with_values_in_HSE06_unless_they_name_another_method": ["In N_O(+5), N has left its site.", "This N_O(+4) lies 2.81 eV above the lowest that was found at that charge, and so is metastable. The level between the two charges' lowest states is at 1.04 eV from the valence band's edge.", "In N_O(+4), N has left its site.", "N_O(+4) is never the lowest charge (a negative U), by at least 0.05 eV: +5 and +3 are equal at 0.99 eV from the valence band's edge, though their lowest states and its own aren't all on one kind of site.", "In HSE06, DD-r²SCAN, HISS and r²SCAN the charge correction of N_O(+5) is large or fits poorly, so the level is less sure.", "In HSE06, DD-r²SCAN and HISS the charge correction of N_O(+4) is large or fits poorly, so the level is less sure.", "In HSE06 and DD-r²SCAN the range of the electron's barrier includes an extension from a point at which two orbitals seem to mix, which tends to be too high.", "In HSE06 and r²SCAN the carrier changes its orbital on the defect between the minima. The curves keep to one orbital, so barriers beyond that change are less sure.", "In DD-r²SCAN the curves leave out one or more points at or between the minima, from where the energy or slope breaks from their trend, so barriers beyond that are less sure.", "In r²SCAN an atom ended over 0.25 Å from its start, so the values are for another structure than HSE06's.", "In r²SCAN a curve has a hump between the minima, so the straight line is a poor path, and its barriers, phonon energies and cross-sections may be far off.", "At charges of +5 and above the search for structures is much less sure in this polar host."]}, "run_times": ["HSE06 relaxation and search for lower electronic states in our DFT code, 4 runs (144 atoms): 30 to 36 s each on one H100.", "HSE06 in our DFT code: both charges' relaxations, the points of both curves, and the searches for lower electronic states (144 atoms): 207 s on one H100.", "HSE06 relaxation of the perfect supercell, and band edges in the primitive cell, in our DFT code (144 atoms): 20 s on one H200.", "HSE06 electron–phonon couplings with the band edges in our DFT code (144 atoms): 183 s on one H100.", "DD-r²SCAN in our DFT code: both charges' relaxations, the points of both curves, and the searches for lower electronic states (144 atoms): 253 s on one H100.", "DD-r²SCAN relaxation of the perfect supercell, and band edges in the primitive cell, in our DFT code (144 atoms): 23 s on one H200.", "HISS in our DFT code: both charges' relaxations, the points of both curves, and the searches for lower electronic states (144 atoms): 264 s on one H100.", "HISS relaxation of the perfect supercell, and band edges in the primitive cell, in our DFT code (144 atoms): 46 s on one H200.", "r²SCAN in our DFT code: both charges' relaxations, the points of both curves, and the searches for lower electronic states (144 atoms): 1,727 s on 32 vCPUs (AMD EPYC 9755).", "r²SCAN relaxation of the perfect supercell, and band edges in the primitive cell, in our DFT code (144 atoms): 34 s on 32 vCPUs (AMD EPYC)."]}